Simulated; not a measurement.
{"formula": "Ba2Mg6AgGa", "space_group": "R-3m", "property": "electric field gradients and quadrupole couplings", "method": {"name": "r²SCAN", "program": "dft", "known_error": "In our tests on 74 crystals, 83 quadrupole couplings of various elements lay typically 10% from the measured ones, and within 25% four times in five, though small ones can be far off."}, "notes": ["The gradients are for atoms at rest. Vzz is the tensor's principal value of largest size. A coupling is the size of eQVzz/h, for the isotope's tabulated quadrupole moment Q (Stone, IAEA, INDC(NDS)-0833, 2021)."], "caution": "Some of these results are doubtful; see the notes after them.", "values": {"sites": {"Ba": {"Vzz_1e21_V_per_m2": -6.12, "asymmetry": 0.0, "isotope": "137Ba", "quadrupole_coupling_size_MHz": 34.9, "highest_NQR_line_MHz": 17.5}, "Mg": {"Vzz_1e21_V_per_m2": -1.91, "asymmetry": 0.11, "isotope": "25Mg", "quadrupole_coupling_size_MHz": 9.17, "highest_NQR_line_MHz": 2.74}, "Ag": {"Vzz_1e21_V_per_m2": -3.7, "asymmetry": 0.0}, "Ga": {"Vzz_1e21_V_per_m2": -0.34, "asymmetry": 0.0, "Vzz_axis": "along c", "isotope": "69Ga", "quadrupole_coupling_size_MHz": 1.39, "highest_NQR_line_MHz": 0.693}}}, "structure": {"cell": {"a": 7.288, "c": 18.984}, "sites": [["Ba", "6c", 0, 0, 0.2122], ["Mg", "18h", 0.1402, 0.8598, 0.6126], ["Ag", "3a", 0, 0, 0], ["Ga", "3b", 0, 0, 0.5]], "relaxed_in": "r²SCAN", "starting_structure": "a calculated one from the Alexandria database"}, "ground_state": {"method": "r²SCAN", "program": "dft", "energy_above_hull_meV_per_atom": 68, "magnetic_order": "none"}, "notes_on_the_results": {"notes": ["At Ga, a coarser mesh of k-points changes the gradient by 8%.", "By Löwdin's projections, Ga's p orbital along the axis of Vzz holds 1.24 electrons, and the two across it 1.21 each on average. These counts move charge from anions to cations, so they compare only between sites with like neighbours, and to about 0.03 electron. In our tests an imbalance of under 0.2 electron followed the gradient poorly.", "At Ba, Mg and Ag, a coarser mesh of k-points may change the gradient by up to a quarter, or by 0.04 × 10²¹ V/m² where it is small."]}, "run_times": {"this_property": ["r²SCAN single point with electric field gradients, 2 runs (10 atoms): 13 s (9×9×9 k-mesh) and 22 s (11×11×11 k-mesh) on 16 vCPUs (Intel Xeon).", "r²SCAN single point (10 atoms, 7×7×7 k-mesh): 49 s on 4 vCPUs (Intel Xeon).", "Together these used 13 vCPU-minutes."]}}